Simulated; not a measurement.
{"formula": "GaVO4", "space_group": "Pnc2", "property": "band gap", "method": {"name": "HSE06, without phonons or spin–orbit coupling, but for the values that name the coupling", "program": "dft", "known_error": "In our tests on 25 oxides of early transition metals to which it gave 2 to 4 eV, HSE06 missed the measured gap, mostly an edge of absorption, by 0.4 eV on average, and was usually too wide."}, "notes": ["HSE06's band edges were sought on its k-mesh, at points where the ground state's bands lie at or near their edges, and where its own levels pointed to a narrower gap. So a place that symmetry doesn't fix is usually taken from those bands, and is only rough.", "Coordinates of k are in the reciprocal axes of the conventional cell."], "structure": {"cell": {"a": 4.766, "b": 4.408, "c": 5.573}, "sites": [["Ga", "2a", 0, 0, 0], ["V", "2b", 0.5, 0, 0.3549], ["O", "4c", 0.1861, 0.2186, 0.2766], ["O", "4c", 0.3393, 0.7435, 0.5409]], "relaxed_in": "r²SCAN", "starting_structure": "a calculated one from the Alexandria database"}, "values": {"band_gap_eV": 3.42, "gap_type": "indirect", "valence_top_at": "near k = (0.17, 0, 0)", "conduction_bottom_at": "near k = (0, 0, 0.42)", "least_direct_gap_eV": 3.49, "least_direct_gap_at": "near k = (0.2, 0.29, 0)", "band_gap_with_spin_orbit_eV": 3.41}, "ground_state": {"method": "r²SCAN", "program": "dft", "energy_above_hull_meV_per_atom": 43, "band_gap_eV": 2.31, "magnetic_order": "none"}, "notes_on_the_results": {"notes": ["The gap with spin–orbit coupling is HSE06's, less the 0.01 eV that the coupling takes from the gap in r²SCAN on this structure.", "The remaining notes are on the crystal's structure and ground state.", "The crystal lies 43 meV per atom above another structure of this formula, one built by analogy with a form of InVO₄, in space group Cmcm."]}, "run_times": {"this_property": ["HSE06 single point with band energies (12 atoms, 80 k-points, bands at 13 k-points): 24 s on 16 vCPUs (AMD EPYC).", "r²SCAN+SOC single point with band energies (12 atoms, 72 k-points, with a search for the band edges over many further k-points): 21 s on 16 vCPUs (AMD EPYC).", "Together these used 12 vCPU-minutes.", "Of these, the runs added for a study of the band edges with spin–orbit coupling (methods run: r²SCAN+SOC) used 5.6 vCPU-minutes.", "A calculation may also rest on runs that weren't added for it."]}}